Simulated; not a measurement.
{"formula": "BaLaCu2Si2", "space_group": "P-3m1", "property": "Bader charges", "method": {"name": "r²SCAN, with Bader's analysis of the density", "program": "our DFT code", "known_error": "In our tests on over 100 crystals, our DFT code's and VASP's mean charges of an element differed by 0.01 e in the median, and by about 0.3 e at most, in perchlorates, where our DFT code's match a calculation with all the electrons."}, "notes": ["A Bader charge is not an oxidation state: in a salt it's usually smaller, and in an alloy it also counts how the atoms share the space.", "Our own script averages the atoms' charges, and gives any maximum of the density on a bond between two like atoms of a non-metal or metalloid to those atoms.", "Electrons between the atoms, as in an electride, count as an atom's unless the density has a maximum there."], "values": {"mean_charges_e": {"Ba": 1.24, "La": 1.56, "Cu": -0.49, "Si": -0.91}, "mean_basin_volumes_Å3": {"Ba": 27.9, "La": 22.3, "Cu": 19.2, "Si": 25.8}}, "structure": {"cell": {"a": 4.188, "c": 9.225}, "sites": [["Ba", "1a", 0, 0, 0], ["La", "1b", 0, 0, 0.5], ["Cu", "2d", "1/3", "2/3", 0.2703], ["Si", "2d", "1/3", "2/3", 0.7288]], "relaxed_in": "r²SCAN", "starting_structure": "a calculated one from the Alexandria database"}, "ground_state": {"method": "r²SCAN", "program": "our DFT code", "energy_above_hull_meV_per_atom": 39, "magnetic_order": "none"}, "run_times": {"this_property": ["Our DFT code, r²SCAN single point with Bader charges (6 atoms, 882 k-points): 18 s on 4 vCPUs (AMD EPYC)."]}}